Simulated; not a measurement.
{"subject": "Diffusion of Cl along the Σ5 (210)[001] symmetric tilt boundary of W (bcc)", "series": ["Solutes and the host's own atoms diffusing along the Σ5 (210)[001] symmetric tilt boundary of W (bcc), in which the moving element changes", "Diffusion of Cl along grain boundaries of W (bcc), in which the boundary changes", "Diffusion of Cl along the Σ5 (210)[001] symmetric tilt boundary of metals, in which the host changes"], "method": "Plane-wave PAW r²SCAN, at a cutoff of 360 eV, with no spin–orbit coupling, zero-point energy, tunnelling or entropy. The periodic cell has 146 sites and one defect, 7.1 Å from its images. Its size is fixed, as are the atoms at its second boundary, 13.2 Å away. The perfect crystal's cell has 128 sites, and meshes that are about as dense. A learned potential proposed the defect's forms and the hops between them, some of several atoms at once, within about 4.5 Å of the boundary. An optimiser of ours then relaxed on r²SCAN's forces the forms that might be lowest, and the forms and saddles of the lowest routes, aiming at 0.03 eV/Å, on 4 k-points and with a Gaussian smearing of 0.25 eV. Those runs had no spin. It passed by those of the host's hops that the potential, corrected by the case's DFT results, put about 0.3 eV or more under their route's top. For some lesser hop it found only a path that stays under the route's top, and no saddle. Hops in which atoms pass from site to site in a ring round the cell were left out. Each relaxed hop was traced from end to end, in steps that move no atom by more than about 1 Å, so a short one may have no points but its ends and its top. No frequencies were calculated. Each energy is a single point on 24 k-points, with a search for lower electronic states, extrapolated from a smearing of 0.15 eV. There the program solves a few k-points and interpolates to the rest, and the search's trials take a coarser mesh. The other methods are such single points on r²SCAN's deciding structures, on 24 k-points, scaled to their own volume of W: PBEsol (390 eV, lengths × 0.9952) and RPBE (390 eV, lengths × 1.0091). Lengths, charges and moments are r²SCAN's. A route is a chain of hops that carries Cl on without end, at least partly along the named direction, and its migration barrier is its highest point over that defect's lowest form. A guest and its vacancy or extra atom travel together, within about half the cell's width, so routes on which they part are left out. Each activation energy counts from the lowest state in its own cell, so where the boundary binds the mover it can have a higher one than the crystal and still carry more. An activation energy adds the cost of forming that defect from the lowest state of Cl in the same cell, with the host's atoms taken from or given to the perfect crystal.", "known_errors": "In random cases without a gap, a second search, twice as hard and on another potential, changed the easiest direction's value by 0.03 eV on average (2% of the mean value), and by over 0.1 eV in 4 of 32, and the other direction's by 0.02 eV on average (1% of the mean value), and by over 0.1 eV in 3 of 32. In tests, mostly of metals' grain boundaries, a new search in a cell of about twice the area changed the easiest direction's value by 0.15 eV on average (8% of the mean value), and by over 0.1 eV in 7 of 12, and the other direction's by 0.13 eV on average (6% of the mean value), and by over 0.1 eV in 3 of 11. One ordered boundary or interface at 0 K isn't a real one, which is more disordered and has many routes.", "lab_check": "This sort missed its lab check, of activation energies in metals. Differences between guests in one metal were off by 0.41 eV, or 148% of their measured size. Differences between metals' self-diffusion were off by 0.50 eV, or 54% of their measured size. Most guests' measurements are of the triple product, which includes segregation, and were compared with the route's top over the guest in the perfect crystal. The median of three of our higher-energy boundaries stood for a polycrystal. Each was taken in its easiest direction, though a real polycrystal needs the harder ones too.", "clean_boundary": {"method": "r²SCAN", "crystal": "bcc", "sigma": 5, "disorientation_deg": 36.87, "energy_J_m2": 2.856, "excess_volume_A": 0.3, "work_of_separation_J_m2": 5.21, "roomiest_hole_radius_A": 2.09, "roomiest_hole_radius_in_the_bulk_A": 1.77, "repeat_in_coincidence_cells": 4, "found_by": "A search of 7,752 trials on interatomic potentials, ranked by the learned PET-MAD, varied the grains' slide, the boundary's number of atoms and its repeat, at the crystal's composition. r²SCAN relaxed the lowest candidates, and this is the lowest of those that ended soundly, or the simplest that ties with it. Another form lies within 3% of its energy."}, "doubts": ["Some of these results are doubtful; see the notes after them."], "in_the_perfect_crystal": [{"defect": "Cl on a site", "searched": {"PET-MAD": {"starts": 5, "forms": 1}, "r²SCAN": {"forms": 1}}, "forms": [{"form": "A", "Cl": {"neighbours_A": {"W": [2.47, 2.47, 2.47, 2.47, 2.69]}, "next_atom_beyond_those_A": 3.11, "Voronoi_volume_A3": 15.8, "from_the_nearest_W_site_A": 0.56, "Bader_charge_e": -0.8}, "over_the_lowest_form_eV": {"r²SCAN": 0.0}}], "lowest_form_over_the_lowest_state_of_Cl_here_eV": {"r²SCAN": 0.0, "PBEsol": 0.0, "RPBE": 0.0}}, {"defect": "Cl in place of W, with one W vacancy", "searched": {"PET-MAD": {"starts": 27, "forms": 11, "paths": 104}, "r²SCAN": {"forms": 2, "paths": 1}}, "forms": [{"form": "A", "Cl": {"neighbours_A": {"W": [2.64, 2.64, 2.64, 2.64, 2.64, 2.65]}, "next_atom_beyond_those_A": 3.46, "Voronoi_volume_A3": 19.5, "from_the_nearest_W_site_A": 1.37, "Bader_charge_e": -0.74}, "emptiest_W_site_before_it_was_emptied": {"neighbours_A": {"W": [2.74, 2.74, 2.74, 2.74, 2.74, 2.74, 2.74, 2.74, 3.17, 3.17, 3.17, 3.17, 3.17, 3.17]}, "next_atom_beyond_those_A": 4.48, "Voronoi_volume_A3": 15.9}, "nearest_atom_to_that_site_now_A": 1.37, "Cl_to_that_A": 1.37, "over_the_lowest_form_eV": {"r²SCAN": 0.0}}, {"form": "B", "Cl": {"neighbours_A": {"W": [2.43, 2.43, 2.48, 2.49, 2.62]}, "next_atom_beyond_those_A": 3.14, "Voronoi_volume_A3": 15.8, "from_the_nearest_W_site_A": 0.64, "Bader_charge_e": -0.81}, "emptiest_W_site_before_it_was_emptied": {"neighbours_A": {"W": [2.74, 2.74, 2.74, 2.74, 2.74, 2.74, 2.74, 2.74, 3.17, 3.17, 3.17, 3.17, 3.17, 3.17]}, "next_atom_beyond_those_A": 4.48, "Voronoi_volume_A3": 15.9}, "nearest_atom_to_that_site_now_A": 2.72, "Cl_to_that_A": 4.02, "over_the_lowest_form_eV": {"r²SCAN": 1.67}}], "lowest_form_over_the_lowest_state_of_Cl_here_eV": {"r²SCAN": 1.75, "PBEsol": 1.97, "RPBE": 1.64}, "main_hops": [{"hop": 1, "between_forms": ["A", "B"], "atoms_that_move_A": [["W", 2.74], ["Cl", 1.1]], "Cl_at_the_top": {"neighbours_A": {"W": [2.45, 2.48, 2.49, 2.52]}, "next_atom_beyond_those_A": 2.85, "Voronoi_volume_A3": 16.8, "Bader_charge_e": -0.78}, "top_over_its_two_ends_eV": {"r²SCAN": [2.94, 1.27]}, "top_over_the_lowest_form_eV": {"r²SCAN": 2.94}}], "lowest_route_in_any_direction": {"hops_in_a_repeat": 4, "repeat_A": 3.17, "highest_hop": 1, "migration_barrier_eV": {"r²SCAN": 2.94, "PBEsol": 2.6, "RPBE": 2.6}}}, {"defect": "Cl as an interstitial, or on a site beside an interstitial W atom", "searched": {"PET-MAD": {"starts": 34, "forms": 1, "paths": 37}, "r²SCAN": {"forms": 1, "paths": 1}}, "forms": [{"form": "A", "Cl": {"neighbours_A": {"W": [2.15, 2.15, 2.15, 2.16]}, "next_atom_beyond_those_A": 2.84, "Voronoi_volume_A3": 12.2, "from_the_nearest_W_site_A": 1.74, "Bader_charge_e": -1.09}, "over_the_lowest_form_eV": {"r²SCAN": 0.0}}], "lowest_form_over_the_lowest_state_of_Cl_here_eV": {"r²SCAN": 3.86, "PBEsol": 3.94, "RPBE": 3.78}, "main_hops": [{"hop": 1, "between_forms": ["A", "A"], "atoms_that_move_A": [["Cl", 1.12]], "Cl_at_the_top": {"neighbours_A": {"W": [2.13, 2.13, 2.15, 2.39, 2.41]}, "next_atom_beyond_those_A": 2.93, "Voronoi_volume_A3": 12.5, "Bader_charge_e": -1.08}, "top_over_its_two_ends_eV": {"r²SCAN": [0.11, 0.11]}, "top_over_the_lowest_form_eV": {"r²SCAN": 0.11}}], "lowest_route_in_any_direction": {"hops_in_a_repeat": 4, "repeat_A": 3.17, "highest_hop": 1, "migration_barrier_eV": {"r²SCAN": 0.11, "PBEsol": 0.08, "RPBE": 0.09}}}], "at_the_boundary": [{"defect": "Cl on a site", "searched": {"PET-MAD": {"starts": 41, "forms": 25}, "r²SCAN": {"forms": 4}}, "forms": [{"form": "A", "Cl": {"height_A": 0.0, "neighbours_A": {"W": [2.44, 2.45, 2.49, 2.52, 2.59, 2.61]}, "next_atom_beyond_those_A": 3.3, "Voronoi_volume_A3": 16.3, "from_the_nearest_W_site_A": 1.1, "Bader_charge_e": -0.88}, "host_atoms_well_off_their_sites": 1, "over_the_lowest_form_eV": {"r²SCAN": 0.0}}], "lowest_form_over_the_lowest_state_of_Cl_here_eV": {"r²SCAN": 0.0, "PBEsol": 0.0, "RPBE": 0.0}}, {"defect": "Cl in place of W, with one W vacancy", "searched": {"PET-MAD": {"starts": 296, "forms": 282, "paths": 1210}, "r²SCAN": {"forms": 87, "paths": 66, "further_tops_looked_at": 83}}, "forms": [{"form": "A", "Cl": {"height_A": 0.02, "neighbours_A": {"W": [2.43, 2.46, 2.66, 2.66, 2.94, 2.95]}, "next_atom_beyond_those_A": 3.35, "Voronoi_volume_A3": 19.4, "from_the_nearest_W_site_A": 1.2, "Bader_charge_e": -0.73}, "emptiest_W_site_before_it_was_emptied": {"height_A": 0.32, "neighbours_A": {"W": [2.52, 2.58, 2.63, 2.66, 2.74, 2.78, 2.79, 2.94, 3.04]}, "next_atom_beyond_those_A": 3.29, "Voronoi_volume_A3": 16.1}, "nearest_atom_to_that_site_now_A": 1.57, "Cl_to_that_A": 1.57, "over_the_lowest_form_eV": {"r²SCAN": 0.0}}, {"form": "B", "Cl": {"height_A": 0.01, "neighbours_A": {"W": [2.43, 2.46, 2.64, 2.67, 2.93, 2.95]}, "next_atom_beyond_those_A": 3.35, "Voronoi_volume_A3": 19.3, "from_the_nearest_W_site_A": 0.57, "Bader_charge_e": -0.73}, "emptiest_W_site_before_it_was_emptied": {"height_A": 0.32, "neighbours_A": {"W": [2.52, 2.58, 2.63, 2.66, 2.74, 2.78, 2.79, 2.94, 3.04]}, "next_atom_beyond_those_A": 3.29, "Voronoi_volume_A3": 16.1}, "nearest_atom_to_that_site_now_A": 1.44, "Cl_to_that_A": 4.88, "host_atoms_well_off_their_sites": 2, "over_the_lowest_form_eV": {"r²SCAN": 0.01}}, {"form": "C", "Cl": {"height_A": 0.0, "neighbours_A": {"W": [2.49, 2.49, 2.55, 2.55]}, "next_atom_beyond_those_A": 3.35, "Voronoi_volume_A3": 20.5, "from_the_nearest_W_site_A": 1.17, "Bader_charge_e": -0.77}, "emptiest_W_site_before_it_was_emptied": {"height_A": 0.0, "neighbours_A": {"W": [2.52, 2.52, 2.62, 2.62, 2.85, 2.85, 2.86, 2.86]}, "next_atom_beyond_those_A": 3.32, "Voronoi_volume_A3": 16.7}, "nearest_atom_to_that_site_now_A": 1.67, "Cl_to_that_A": 1.67, "over_the_lowest_form_eV": {"r²SCAN": 0.07}}, {"form": "D", "Cl": {"height_A": 0.0, "neighbours_A": {"W": [2.49, 2.49, 2.56, 2.56]}, "next_atom_beyond_those_A": 3.32, "Voronoi_volume_A3": 20.6, "from_the_nearest_W_site_A": 0.76, "Bader_charge_e": -0.77}, "emptiest_W_site_before_it_was_emptied": {"height_A": 0.32, "neighbours_A": {"W": [2.52, 2.58, 2.63, 2.66, 2.74, 2.78, 2.79, 2.94, 3.04]}, "next_atom_beyond_those_A": 3.29, "Voronoi_volume_A3": 16.1}, "nearest_atom_to_that_site_now_A": 1.58, "Cl_to_that_A": 2.34, "host_atoms_well_off_their_sites": 3, "over_the_lowest_form_eV": {"r²SCAN": 0.11}}, {"form": "E", "Cl": {"height_A": 0.74, "neighbours_A": {"W": [2.38, 2.41, 2.53, 2.56, 2.76, 2.95]}, "next_atom_beyond_those_A": 3.25, "Voronoi_volume_A3": 18.1, "from_the_nearest_W_site_A": 0.97, "Bader_charge_e": -0.8}, "emptiest_W_site_before_it_was_emptied": {"height_A": 0.14, "neighbours_A": {"W": [2.54, 2.58, 2.62, 2.66, 2.75, 2.84, 2.86, 3.02, 3.05]}, "next_atom_beyond_those_A": 3.28, "Voronoi_volume_A3": 16.8}, "nearest_atom_to_that_site_now_A": 1.93, "Cl_to_that_A": 1.93, "host_atoms_well_off_their_sites": 1, "over_the_lowest_form_eV": {"r²SCAN": 0.93}}, {"form": "F", "Cl": {"height_A": 0.45, "neighbours_A": {"W": [2.45, 2.52, 2.68, 2.72, 2.97, 3.02]}, "next_atom_beyond_those_A": 3.21, "Voronoi_volume_A3": 20.9, "from_the_nearest_W_site_A": 1.43, "Bader_charge_e": -0.74}, "emptiest_W_site_before_it_was_emptied": {"height_A": 1.43, "neighbours_A": {"W": [2.73, 2.79, 2.83, 2.85, 2.86, 2.92, 3.05, 3.12, 3.17, 3.29, 3.31, 3.35, 3.36, 3.36, 3.41]}, "next_atom_beyond_those_A": 4.43, "Voronoi_volume_A3": 18.7}, "nearest_atom_to_that_site_now_A": 1.65, "Cl_to_that_A": 1.65, "over_the_lowest_form_eV": {"r²SCAN": 1.07}}, {"form": "G", "Cl": {"height_A": 0.09, "neighbours_A": {"W": [2.41, 2.44, 2.47, 2.49, 2.51, 2.62]}, "next_atom_beyond_those_A": 3.27, "Voronoi_volume_A3": 16.1, "from_the_nearest_W_site_A": 1.0, "Bader_charge_e": -0.93}, "emptiest_W_site_before_it_was_emptied": {"height_A": 1.06, "neighbours_A": {"W": [2.62, 2.67, 2.68, 2.69, 2.73, 2.75, 2.86, 2.94, 3.09, 3.14, 3.15, 3.18, 3.36]}, "next_atom_beyond_those_A": 4.21, "Voronoi_volume_A3": 16.1}, "nearest_atom_to_that_site_now_A": 2.51, "Cl_to_that_A": 3.47, "host_atoms_well_off_their_sites": 1, "over_the_lowest_form_eV": {"r²SCAN": 1.73}}, {"form": "H", "Cl": {"height_A": 0.09, "neighbours_A": {"W": [2.41, 2.43, 2.47, 2.5, 2.52, 2.63]}, "next_atom_beyond_those_A": 3.3, "Voronoi_volume_A3": 16.3, "from_the_nearest_W_site_A": 0.87, "Bader_charge_e": -0.92}, "emptiest_W_site_before_it_was_emptied": {"height_A": 1.05, "neighbours_A": {"W": [2.59, 2.66, 2.68, 2.68, 2.74, 2.75, 2.83, 3.07, 3.09, 3.15, 3.21, 3.28, 3.39]}, "next_atom_beyond_those_A": 4.16, "Voronoi_volume_A3": 16.4}, "nearest_atom_to_that_site_now_A": 2.51, "Cl_to_that_A": 3.43, "over_the_lowest_form_eV": {"r²SCAN": 1.79}}], "main_hops": [{"hop": 1, "between_forms": ["E", "D"], "atoms_that_move_A": [["W", 3.35], ["Cl", 2.41], ["W", 1.08]], "Cl_at_the_top": {"height_A": 0.06, "neighbours_A": {"W": [2.44, 2.47, 2.49, 2.51, 2.76]}, "next_atom_beyond_those_A": 3.29, "Voronoi_volume_A3": 18.3, "Bader_charge_e": -0.83}, "top_over_its_two_ends_eV": {"r²SCAN": [1.24, 2.06]}, "top_over_the_lowest_form_eV": {"r²SCAN": 2.17}}, {"hop": 2, "between_forms": ["one that isn't listed", "one that isn't listed"], "atoms_that_move_A": [["W", 2.71]], "W_at_the_top": {"height_A": 1.23, "neighbours_A": {"Cl": [2.42], "W": [2.67, 2.68, 2.74, 2.78, 2.92, 3.03, 3.11]}, "next_atom_beyond_those_A": 3.35, "Voronoi_volume_A3": 19.2, "Bader_charge_e": 0.19}, "top_over_the_lowest_form_eV": {"r²SCAN": 2.21}}, {"hop": 3, "between_forms": ["G", "one that isn't listed"], "atoms_that_move_A": [["W", 2.67]], "W_at_the_top": {"height_A": 1.24, "neighbours_A": {"Cl": [2.42], "W": [2.67, 2.68, 2.74, 2.77, 2.93, 3.03, 3.11]}, "next_atom_beyond_those_A": 3.34, "Voronoi_volume_A3": 19.2, "Bader_charge_e": 0.19}, "top_over_the_lowest_form_eV": {"r²SCAN": 2.24}}, {"hop": 4, "between_forms": ["H", "F"], "atoms_that_move_A": [["W", 2.68]], "W_at_the_top": {"height_A": 1.24, "neighbours_A": {"Cl": [2.42], "W": [2.68, 2.68, 2.75, 2.78, 2.93, 3.02, 3.09]}, "next_atom_beyond_those_A": 3.32, "Voronoi_volume_A3": 19.2, "Bader_charge_e": 0.2}, "top_over_its_two_ends_eV": {"r²SCAN": [0.47, 1.19]}, "top_over_the_lowest_form_eV": {"r²SCAN": 2.26}}, {"hop": 5, "between_forms": ["one that isn't listed", "one that isn't listed"], "atoms_that_move_A": [["W", 2.6]], "W_at_the_top": {"height_A": 1.23, "neighbours_A": {"W": [2.66, 2.73, 2.76, 2.77, 2.84, 3.04, 3.26, 3.28], "Cl": [3.22]}, "next_atom_beyond_those_A": 3.39, "Voronoi_volume_A3": 21.0, "Bader_charge_e": 0.13}, "top_over_the_lowest_form_eV": {"r²SCAN": 2.52}}, {"hop": 6, "between_forms": ["one that isn't listed", "one that isn't listed"], "atoms_that_move_A": [["W", 1.82], ["Cl", 1.61], ["W", 1.3], ["W", 0.95]], "Cl_at_the_top": {"height_A": 0.33, "neighbours_A": {"W": [2.34, 2.34, 2.4, 2.44, 2.53]}, "next_atom_beyond_those_A": 3.28, "Voronoi_volume_A3": 16.6, "Bader_charge_e": -0.93}, "top_over_the_lowest_form_eV": {"r²SCAN": 2.52}}, {"hop": 7, "between_forms": ["G", "D"], "atoms_that_move_A": [["W", 2.82], ["W", 2.56], ["Cl", 1.62]], "Cl_at_the_top": {"height_A": 0.06, "neighbours_A": {"W": [2.5, 2.5, 2.51, 2.54, 2.57, 2.63]}, "next_atom_beyond_those_A": 3.25, "Voronoi_volume_A3": 17.6, "Bader_charge_e": -0.84}, "top_over_its_two_ends_eV": {"r²SCAN": [0.86, 2.48]}, "top_over_the_lowest_form_eV": {"r²SCAN": 2.59}}], "lowest_route_along_[001]": {"hops_in_a_repeat": 41, "repeat_A": {"[001]": 12.68, "[1-20]": 0.0}, "highest_hop": 4, "migration_barrier_eV": {"r²SCAN": 2.26, "PBEsol": 2.23, "RPBE": 2.18}}, "lowest_route_along_[1-20]": {"highest_hop": 7, "migration_barrier_eV": {"r²SCAN": 2.59, "PBEsol": 2.55, "RPBE": 2.46}}}, {"defect": "Cl as an interstitial, or on a site beside an interstitial W atom", "searched": {"PET-MAD": {"starts": 348, "forms": 142, "paths": 950}, "r²SCAN": {"forms": 20, "paths": 20, "further_tops_looked_at": 33}}, "forms": [{"form": "A", "Cl": {"height_A": 0.48, "neighbours_A": {"W": [2.31, 2.31, 2.4, 2.4, 2.41]}, "next_atom_beyond_those_A": 2.95, "Voronoi_volume_A3": 14.8, "from_the_nearest_W_site_A": 1.93, "Bader_charge_e": -0.96}, "over_the_lowest_form_eV": {"r²SCAN": 0.0}}, {"form": "B", "Cl": {"height_A": 0.48, "neighbours_A": {"W": [2.31, 2.32, 2.4, 2.4, 2.41]}, "next_atom_beyond_those_A": 2.95, "Voronoi_volume_A3": 14.8, "from_the_nearest_W_site_A": 1.91, "Bader_charge_e": -0.96}, "over_the_lowest_form_eV": {"r²SCAN": 0.02}}, {"form": "C", "Cl": {"height_A": 1.41, "neighbours_A": {"W": [2.26, 2.26, 2.33, 2.34, 2.38, 2.68, 2.81, 2.82]}, "next_atom_beyond_those_A": 3.28, "Voronoi_volume_A3": 12.4, "from_the_nearest_W_site_A": 1.66, "Bader_charge_e": -1.18}, "over_the_lowest_form_eV": {"r²SCAN": 1.6}}, {"form": "D", "Cl": {"height_A": 1.31, "neighbours_A": {"W": [2.21, 2.23, 2.24, 2.35, 2.5]}, "next_atom_beyond_those_A": 3.0, "Voronoi_volume_A3": 14.0, "from_the_nearest_W_site_A": 1.55, "Bader_charge_e": -1.03}, "over_the_lowest_form_eV": {"r²SCAN": 2.81}}], "main_hops": [{"hop": 1, "between_forms": ["B", "one that isn't listed"], "atoms_that_move_A": [["Cl", 1.85]], "Cl_at_the_top": {"height_A": 0.22, "neighbours_A": {"W": [2.23, 2.24, 2.42, 2.44, 2.52]}, "next_atom_beyond_those_A": 3.13, "Voronoi_volume_A3": 14.8, "Bader_charge_e": -0.97}, "top_over_the_lowest_form_eV": {"r²SCAN": 0.8}}, {"hop": 2, "between_forms": ["A", "one that isn't listed"], "atoms_that_move_A": [["Cl", 1.85]], "Cl_at_the_top": {"height_A": 0.21, "neighbours_A": {"W": [2.23, 2.24, 2.42, 2.43, 2.53]}, "next_atom_beyond_those_A": 3.12, "Voronoi_volume_A3": 14.8, "Bader_charge_e": -0.97}, "top_over_the_lowest_form_eV": {"r²SCAN": 0.82}}, {"hop": 3, "between_forms": ["one that isn't listed", "A"], "atoms_that_move_A": [["Cl", 1.74]], "Cl_at_the_top": {"height_A": 0.21, "neighbours_A": {"W": [2.23, 2.24, 2.42, 2.43, 2.53]}, "next_atom_beyond_those_A": 3.12, "Voronoi_volume_A3": 14.8, "Bader_charge_e": -0.97}, "top_over_the_lowest_form_eV": {"r²SCAN": 0.82}}, {"hop": 4, "between_forms": ["B", "B"], "atoms_that_move_A": [["Cl", 1.9], ["W", 1.09], ["W", 1.09], ["W", 0.81]], "Cl_at_the_top": {"height_A": 0.2, "neighbours_A": {"W": [2.24, 2.25, 2.41, 2.42, 2.53]}, "next_atom_beyond_those_A": 3.11, "Voronoi_volume_A3": 14.8, "Bader_charge_e": -0.97}, "top_over_its_two_ends_eV": {"r²SCAN": [0.81, 0.81]}, "top_over_the_lowest_form_eV": {"r²SCAN": 0.83}}, {"hop": 5, "between_forms": ["D", "C"], "atoms_that_move_A": [["Cl", 2.88]], "Cl_at_the_top": {"height_A": 1.01, "neighbours_A": {"W": [2.21, 2.23, 2.26, 2.36, 2.44]}, "next_atom_beyond_those_A": 2.93, "Voronoi_volume_A3": 13.5, "Bader_charge_e": -1.02}, "top_over_its_two_ends_eV": {"r²SCAN": [1.09, 2.31]}, "top_over_the_lowest_form_eV": {"r²SCAN": 3.9}}], "lowest_route_along_[001]": {"hops_in_a_repeat": 9, "repeat_A": {"[001]": 12.68, "[1-20]": 0.0}, "highest_hop": 4, "migration_barrier_eV": {"r²SCAN": 0.83, "PBEsol": 0.83, "RPBE": 0.77}}, "lowest_route_along_[1-20]": {"hops_in_a_repeat": 6, "repeat_A": {"[001]": 0.0, "[1-20]": 7.09}, "highest_hop": 5, "migration_barrier_eV": {"r²SCAN": 3.9, "PBEsol": 3.81, "RPBE": 3.65}}}], "result": {"in the perfect crystal": {"carried_in_r²SCAN_by": "Cl as an interstitial, or on a site beside an interstitial W atom", "activation_energy_eV": {"r²SCAN": 3.98, "PBEsol": 4.02, "RPBE": 3.87}}, "along [001]": {"carried_in_r²SCAN_by": "Cl as an interstitial, or on a site beside an interstitial W atom", "activation_energy_eV": {"r²SCAN": 1.58, "PBEsol": 1.48, "RPBE": 1.46}}, "along [1-20]": {"carried_in_r²SCAN_by": "Cl in place of W, with one W vacancy", "activation_energy_eV": {"r²SCAN": 3.25, "PBEsol": 3.23, "RPBE": 2.94}}, "segregation_energy_eV_negative_if_bound": {"r²SCAN": -3.37, "PBEsol": -2.93, "RPBE": -2.92}, "easiest_top_over_the_lowest_state_in_the_perfect_crystal_eV": {"r²SCAN": -1.8, "PBEsol": -1.44, "RPBE": -1.46}, "easiest_direction_less_the_perfect_crystal_eV": {"r²SCAN": -2.4, "PBEsol": -2.54, "RPBE": -2.42}, "agreement": "The methods agree on the sign. In r²SCAN, PBEsol and RPBE the activation energy is lower along the boundary. They span 0.14 eV, or 6% of the largest.", "with_the_segregation_energy_counted": {"about": "That difference plus the segregation energy is the change in the activation energy of the flux of Cl, while it's dilute and in equilibrium with the perfect crystal. A strongly bound one soon fills its sites, and then gains less.", "easiest_direction_less_the_perfect_crystal_eV": {"r²SCAN": -5.77, "PBEsol": -5.47, "RPBE": -5.33}, "agreement": "The methods agree on the sign. In r²SCAN, PBEsol and RPBE that flux has a lower activation energy along the boundary. They span 0.44 eV, or 8% of the largest."}, "log10_rates": {"about": "The common logarithm of (kT/h) exp(−E/kT), per second, with that activation energy as E. The prefactor is assumed, and entropies and correlation are left out, so it may be off by a few powers of ten.", "at_100_C": {"easiest direction": {"r²SCAN": -8.4, "PBEsol": -7.1, "RPBE": -6.8, "spread": 1.6}, "perfect crystal": {"r²SCAN": -40.9, "PBEsol": -41.4, "RPBE": -39.4, "spread": 2.0}}, "at_400_C": {"easiest direction": {"r²SCAN": 1.3, "PBEsol": 2.1, "RPBE": 2.2, "spread": 0.9}, "perfect crystal": {"r²SCAN": -16.7, "PBEsol": -17.0, "RPBE": -15.8, "spread": 1.2}}}}, "structures": {"of": "Cl as an interstitial, or on a site beside an interstitial W atom, at the boundary, relaxed in r²SCAN", "cell_A": [[12.676, 0.0, 0.0], [0.0, 7.0861, 0.0], [0.0, 0.0, 26.4684]], "boundary_at_z_A": 13.23, "symbols": "W W W W W W W W W W W W W W W W W W W W W W W W W W W W W W W W W W W W W W W W W W W W W W W W W W W W W W W W W W W W W W W W W W W W W W W W W W W W W W W W W W W W W W W W W W W W W W W W W W W W W W W W W W W W W W W W W W W W W W W W W W W W W W W W W W W W W W W W W W W W W W W W W W Cl", "lowest_form_A": [[3.17, 1.64, 0.0], [10.77, 1.75, 0.14], [0.67, 1.76, 0.32], [5.54, 4.14, 1.03], [8.75, 4.18, 1.05], [2.37, 4.17, 1.06], [11.91, 4.21, 1.06], [7.13, 6.47, 1.43], [4.02, 6.43, 1.46], [10.3, 6.39, 1.52], [0.83, 6.36, 1.56], [5.5, 6.36, 24.9], [8.72, 6.39, 24.95], [2.32, 6.43, 25.01], [11.88, 6.47, 25.04], [7.11, 4.21, 25.4], [3.97, 4.17, 25.41], [10.26, 4.18, 25.42], [0.79, 4.14, 25.44], [5.67, 1.76, 26.15], [8.24, 1.75, 26.32], [5.56, 1.45, 2.28], [8.79, 1.42, 2.39], [2.38, 1.4, 2.48], [11.9, 1.38, 2.52], [7.16, 3.55, 3.08], [3.96, 3.55, 3.09], [10.34, 3.55, 3.11], [0.8, 3.54, 3.13], [5.57, 5.71, 3.69], [8.74, 5.7, 3.73], [2.4, 5.69, 3.75], [11.9, 5.69, 3.78], [7.15, 0.72, 4.44], [3.99, 0.71, 4.46], [10.31, 0.71, 4.5], [0.81, 0.7, 4.52], [5.57, 2.85, 5.16], [8.74, 2.85, 5.19], [2.39, 2.85, 5.22], [11.9, 2.85, 5.25], [7.15, 4.99, 5.85], [3.98, 4.98, 5.86], [10.32, 4.98, 5.89], [0.81, 4.98, 5.9], [5.57, 0.02, 6.55], [8.73, 0.02, 6.58], [2.39, 7.1, 6.6], [11.9, 7.09, 6.64], [7.14, 2.14, 7.28], [3.98, 2.14, 7.29], [10.31, 2.14, 7.33], [0.81, 2.13, 7.33], [5.56, 4.27, 7.93], [8.72, 4.28, 7.98], [2.4, 4.27, 7.99], [11.9, 4.27, 8.04], [7.14, 6.41, 8.67], [3.98, 6.41, 8.68], [10.32, 6.4, 8.75], [0.8, 6.4, 8.76], [5.56, 1.44, 9.4], [8.69, 1.44, 9.4], [2.42, 1.43, 9.41], [11.9, 1.4, 9.49], [7.11, 3.58, 10.07], [4.0, 3.57, 10.08], [10.28, 3.56, 10.11], [0.83, 3.56, 10.11], [5.56, 5.72, 10.68], [8.66, 5.69, 10.78], [2.46, 5.69, 10.79], [11.89, 5.61, 10.9], [7.09, 0.74, 11.67], [4.02, 0.72, 11.68], [10.0, 0.73, 11.62], [1.12, 0.72, 11.62], [5.56, 2.93, 12.17], [8.65, 2.95, 12.16], [2.46, 2.94, 12.16], [11.89, 2.92, 12.12], [6.85, 5.4, 12.98], [4.29, 5.38, 13.02], [9.31, 5.34, 13.32], [1.81, 5.33, 13.34], [11.89, 4.95, 13.77], [7.14, 2.96, 14.29], [3.94, 2.94, 14.29], [10.3, 2.82, 14.32], [0.79, 2.81, 14.32], [5.54, 0.61, 14.68], [8.67, 0.65, 14.73], [2.41, 0.65, 14.75], [11.88, 0.71, 15.07], [7.15, 5.65, 15.59], [3.91, 5.65, 15.61], [10.29, 5.67, 15.77], [0.79, 5.68, 15.78], [5.53, 3.53, 16.34], [8.72, 3.52, 16.36], [2.35, 3.52, 16.37], [11.88, 3.52, 16.43], [7.11, 1.38, 16.97], [3.95, 1.38, 16.98], [10.28, 1.38, 17.07], [0.79, 1.38, 17.08], [5.53, 6.37, 17.71], [8.69, 6.37, 17.76], [2.38, 6.37, 17.77], [11.87, 6.35, 17.84], [7.11, 4.24, 18.45], [3.95, 4.24, 18.46], [10.28, 4.23, 18.51], [0.78, 4.23, 18.52], [5.53, 2.1, 19.12], [8.69, 2.11, 19.15], [2.37, 2.11, 19.16], [11.87, 2.1, 19.2], [7.11, 7.07, 19.84], [3.95, 7.07, 19.85], [10.28, -0.01, 19.9], [0.78, -0.01, 19.92], [5.53, 4.96, 20.56], [8.7, 4.96, 20.59], [2.36, 4.96, 20.6], [11.87, 4.95, 20.63], [7.11, 2.83, 21.22], [3.95, 2.83, 21.24], [10.28, 2.83, 21.29], [0.78, 2.83, 21.31], [5.53, 0.69, 21.94], [8.7, 0.69, 21.98], [2.35, 0.69, 22.0], [11.87, 0.7, 22.03], [7.11, 5.67, 22.69], [3.94, 5.68, 22.71], [10.28, 5.68, 22.74], [0.77, 5.7, 22.78], [5.54, 3.52, 23.34], [8.68, 3.54, 23.36], [2.37, 3.54, 23.38], [11.86, 3.54, 23.39], [7.11, 1.37, 23.95], [3.96, 1.39, 23.99], [10.23, 1.41, 24.08], [0.78, 1.44, 24.18], [11.89, 0.04, 12.76]], "top_of_the_easiest_route_A": [[3.17, 1.64, 0.0], [10.77, 1.75, 0.14], [0.67, 1.76, 0.32], [5.54, 4.14, 1.03], [8.75, 4.18, 1.05], [2.37, 4.17, 1.06], [11.91, 4.21, 1.06], [7.13, 6.47, 1.43], [4.02, 6.43, 1.46], [10.3, 6.39, 1.52], [0.83, 6.36, 1.56], [5.5, 6.36, 24.9], [8.72, 6.39, 24.95], [2.32, 6.43, 25.01], [11.88, 6.47, 25.04], [7.11, 4.21, 25.4], [3.97, 4.17, 25.41], [10.26, 4.18, 25.42], [0.79, 4.14, 25.44], [5.67, 1.76, 26.15], [8.24, 1.75, 26.32], [5.56, 1.46, 2.29], [8.79, 1.43, 2.38], [2.39, 1.41, 2.48], [11.91, 1.4, 2.51], [7.16, 3.57, 3.08], [3.97, 3.56, 3.1], [10.34, 3.56, 3.11], [0.81, 3.55, 3.13], [5.58, 5.73, 3.69], [8.74, 5.72, 3.72], [2.41, 5.71, 3.75], [11.91, 5.7, 3.76], [7.15, 0.74, 4.44], [4.0, 0.73, 4.47], [10.32, 0.73, 4.49], [0.82, 0.72, 4.51], [5.58, 2.88, 5.17], [8.74, 2.87, 5.18], [2.41, 2.88, 5.22], [11.91, 2.88, 5.23], [7.15, 5.01, 5.85], [4.0, 5.01, 5.86], [10.32, 5.01, 5.87], [0.83, 5.01, 5.89], [5.58, 0.05, 6.56], [8.73, 0.05, 6.57], [2.42, 7.13, 6.6], [11.91, 7.13, 6.6], [7.16, 2.17, 7.28], [3.99, 2.18, 7.29], [10.32, 2.17, 7.3], [0.82, 2.17, 7.32], [5.58, 4.31, 7.97], [8.74, 4.3, 7.95], [2.41, 4.31, 8.01], [11.91, 4.3, 7.98], [7.16, 6.44, 8.68], [3.99, 6.44, 8.71], [10.32, 6.44, 8.69], [0.84, 6.43, 8.72], [5.61, 1.48, 9.37], [8.74, 1.47, 9.43], [2.41, 1.47, 9.4], [11.91, 1.46, 9.44], [7.18, 3.61, 10.08], [4.0, 3.65, 10.08], [10.31, 3.61, 10.09], [0.8, 3.62, 10.1], [5.64, 5.74, 10.81], [8.74, 5.76, 10.7], [2.37, 5.72, 10.88], [11.88, 5.75, 10.73], [7.17, 0.74, 11.66], [4.08, 0.93, 11.4], [10.31, 0.76, 11.68], [0.74, 0.76, 11.58], [5.64, 2.97, 12.14], [8.74, 2.95, 12.17], [2.33, 2.9, 12.11], [11.86, 2.97, 12.17], [7.64, 5.42, 13.1], [5.13, 5.21, 13.44], [10.21, 5.37, 12.91], [2.44, 4.8, 13.87], [12.69, 5.46, 13.2], [7.1, 2.89, 14.3], [3.97, 2.74, 14.32], [10.29, 2.94, 14.28], [0.76, 2.76, 14.32], [5.6, 0.64, 14.91], [8.73, 0.58, 14.68], [2.31, 0.66, 14.99], [11.81, 0.58, 14.71], [7.07, 5.62, 15.66], [3.96, 5.62, 15.86], [10.27, 5.58, 15.55], [0.74, 5.6, 15.77], [5.5, 3.48, 16.39], [8.68, 3.49, 16.35], [2.34, 3.44, 16.45], [11.86, 3.47, 16.38], [7.1, 1.34, 17.0], [3.93, 1.35, 17.08], [10.26, 1.33, 16.97], [0.74, 1.33, 17.08], [5.54, 6.34, 17.8], [8.69, 6.33, 17.72], [2.33, 6.32, 17.83], [11.83, 6.32, 17.76], [7.11, 4.2, 18.47], [3.93, 4.19, 18.52], [10.26, 4.2, 18.46], [0.75, 4.19, 18.52], [5.52, 2.08, 19.16], [8.7, 2.08, 19.14], [2.34, 2.06, 19.2], [11.84, 2.07, 19.17], [7.12, 7.05, 19.86], [3.92, 7.04, 19.9], [10.27, -0.04, 19.86], [0.74, -0.04, 19.92], [5.52, 4.93, 20.6], [8.69, 4.93, 20.58], [2.34, 4.93, 20.62], [11.85, 4.93, 20.61], [7.11, 2.81, 21.24], [3.93, 2.8, 21.27], [10.27, 2.81, 21.27], [0.75, 2.8, 21.31], [5.52, 0.67, 21.97], [8.7, 0.67, 21.97], [2.33, 0.67, 22.02], [11.85, 0.68, 22.02], [7.11, 5.65, 22.7], [3.93, 5.66, 22.73], [10.27, 5.67, 22.73], [0.76, 5.68, 22.78], [5.54, 3.51, 23.35], [8.67, 3.52, 23.36], [2.36, 3.52, 23.39], [11.85, 3.53, 23.39], [7.11, 1.36, 23.96], [3.95, 1.38, 24.0], [10.22, 1.4, 24.08], [0.77, 1.43, 24.18], [3.27, 6.71, 13.03]]}, "notes_on_the_results": {"doubts": ["For Cl in place of W, with one W vacancy, at the boundary: in this narrow cell it can travel through its periodic image, by a closed row of displaced atoms or by leaving a part of itself behind, which is no lone defect's route. Such forms, and the hops whose proposed paths do so, were set aside. ", "For Cl in place of W, with one W vacancy, at the boundary: its highest hop along [1-20] moves 3 atoms at once, by 7.0 Å in all, in a cell only 7.1 Å wide, so its barrier may depend on that width.", "For Cl as an interstitial, or on a site beside an interstitial W atom, at the boundary: in this narrow cell it can travel through its periodic image, by a closed row of displaced atoms or by leaving a part of itself behind, which is no lone defect's route. Such forms, and the hops whose proposed paths do so, were set aside. "]}, "run_times": ["search for forms and paths on the learned potential PET-MAD, 65 runs (127 to 147 atoms): 2 to 2,271 s each on 8 vCPUs (AMD EPYC, Intel Xeon).", "search for forms and paths on the learned potential PET-MAD, 5 runs (145 to 147 atoms): 2 to 5,554 s each on 16 vCPUs (AMD EPYC, Intel Xeon).", "force constants on the learned potential PET-MAD, from which DFT's optimiser starts, 58 runs (145 to 147 atoms): 29 to 430 s each on 8 vCPUs (AMD EPYC, Intel Xeon).", "r²SCAN relaxations of forms, paths and saddles in the DFT code, 72 runs (145 to 147 atoms): 9 to 339 s each on one H100.", "r²SCAN single point, with a search for lower electronic states, in the DFT code, 26 runs (127 to 147 atoms): 34 to 56 s each on one H100.", "PBEsol stresses of the perfect crystal, for its lattice, in the DFT code (1 atoms): 4 s on 16 vCPUs (AMD EPYC).", "PBEsol single point, with a search for lower electronic states, in the DFT code, 13 runs (128 to 147 atoms): 17 to 44 s each on one H100.", "RPBE stresses of the perfect crystal, for its lattice, in the DFT code (1 atoms): 5 s on 16 vCPUs (AMD EPYC).", "RPBE single point, with a search for lower electronic states, in the DFT code, 13 runs (129 to 147 atoms): 19 to 33 s each on one H100.", "r²SCAN single point, with a search for lower electronic states, in the DFT code, 4 runs (128 to 147 atoms): 262 to 1,010 s each on 16 vCPUs (AMD EPYC, AMD EPYC 9755).", "r²SCAN relaxations of forms, paths and saddles in the DFT code, 6 runs (127 to 129 atoms): 148 to 515 s each on 8 vCPUs (AMD EPYC).", "r²SCAN single point, with a search for lower electronic states, in the DFT code, 3 runs (127 to 128 atoms): 29 to 37 s each on one H200.", "RPBE single point, with a search for lower electronic states, in the DFT code, 4 runs (127 to 129 atoms): 17 to 20 s each on one H200.", "PBEsol single point, with a search for lower electronic states, in the DFT code, 4 runs (127 to 129 atoms): 14 to 19 s each on one H200.", "PBEsol single point, with a search for lower electronic states, in the DFT code (128 atoms): 101 s on 16 vCPUs (AMD EPYC).", "RPBE single point, with a search for lower electronic states, in the DFT code (128 atoms): 89 s on 16 vCPUs (AMD EPYC)."]}